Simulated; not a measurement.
{"series": "Fluorite oxides with 4 Gd on cation sites, 2 Ge on cation sites and 2 anion vacancies, in a cell of 32 formula units, stress-free", "what_changes": "the host", "about": "These values are gathered from the members' own records, and the series may have further members that aren't given here. A pair of members is compared in the methods that have both. The methods disagree on it if two put it in opposite orders, each by more than any stated margin, and it's otherwise too close to tell if one is within that margin. Signs are counted likewise. A percentage is null where the mean size is within the margin. Agreement between methods doesn't show that they're right.", "quantities": [{"quantity": "the monoclinic (P2₁/c) phase's energy over the polar phase's, in meV per formula unit", "methods_and_checks": ["DFT, from structures that the learned potential PET-MAD proposed. Each semilocal functional has its own relaxations, and any other method is a single point on those of r²SCAN+rVV10. The nearest checks against measurements follow, for r²SCAN+rVV10. The tetragonal phase's energy over the monoclinic's at 0 K, against the heats of that change in hot HfO2 and ZrO2: 28% too high on 2 values (mark 30%); the change is 98% off. This missed our marks. Whether the dopants with which one lab found a high remanent polarisation (Y, La, Sr, Ba, Nd, Sm and Er) favour polar over monoclinic HfO2, at 6.25%, more than those with a low one (Al, Ga, In, Mg, Co and Ni): 42 of 42 pairs go the right way. This met our marks. The order within either group wasn't tested. Which way HfO2's phases move with more Y, Sr, Ba, Mg or Ce, against experiment: 5 of 6 go the right way. This met our marks. The wrong one is Mg's."], "members": [{"member": "Hf0.5Zr0.5O2", "r²SCAN+rVV10": -5.1, "r²SCAN": -19.7, "PBEsol": -24.7, "LDA": -14.3, "HSE06": -31.3}, {"member": "HfO2", "note": "Its own record lists a doubt. Of two searches for the stress-free monoclinic phase, before any neutral vacancy was added, the less distorted cell was kept, which lay 19% of the way to another phase or variant. The other, at 39%, was 5 meV per formula unit lower in r²SCAN+rVV10.", "r²SCAN+rVV10": 1.6, "r²SCAN": -13.6, "PBEsol": -17.0, "LDA": -5.5, "HSE06": -22.3}, {"member": "ZrO2", "note": "Its own record lists a doubt. The cell that is listed as the polar phase is strongly distorted, and lies 28% of the way to the tetragonal phase.", "r²SCAN": -3.9, "PBEsol": -8.3, "LDA": 7.2, "HSE06": -14.4}]}, {"quantity": "the tetragonal (P4₂/nmc) phase's energy over the polar phase's, in meV per formula unit", "methods_and_checks": ["DFT, from structures that the learned potential PET-MAD proposed. Each semilocal functional has its own relaxations, and any other method is a single point on those of r²SCAN+rVV10. The nearest checks against measurements follow, for r²SCAN+rVV10. The tetragonal phase's energy over the monoclinic's at 0 K, against the heats of that change in hot HfO2 and ZrO2: 28% too high on 2 values (mark 30%); the change is 98% off. This missed our marks. Whether the dopants with which one lab found a high remanent polarisation (Y, La, Sr, Ba, Nd, Sm and Er) favour polar over monoclinic HfO2, at 6.25%, more than those with a low one (Al, Ga, In, Mg, Co and Ni): 42 of 42 pairs go the right way. This met our marks. The order within either group wasn't tested. Which way HfO2's phases move with more Y, Sr, Ba, Mg or Ce, against experiment: 5 of 6 go the right way. This met our marks. The wrong one is Mg's."], "members": [{"member": "Hf0.5Zr0.5O2", "r²SCAN+rVV10": -40.9, "r²SCAN": -34.4, "PBEsol": -38.3, "LDA": -54.2, "HSE06": -36.6}, {"member": "HfO2", "note": "Its own record lists a doubt. The cell that is listed as tetragonal is so only on average. It has distorted with the cell's own period, and only 46% of the Hf and Zr that could have eight bonds keep them. An undistorted tetragonal phase would lie higher.", "r²SCAN+rVV10": -42.2, "r²SCAN": -35.6, "PBEsol": -38.7, "LDA": -51.9, "HSE06": -39.1}, {"member": "ZrO2", "note": "Its own record lists a doubt. The cell that is listed as the polar phase is strongly distorted, and lies 28% of the way to the tetragonal phase.", "r²SCAN": -45.8, "PBEsol": -48.7, "LDA": -65.1, "HSE06": -44.2}]}, {"quantity": "the polar phase's gap, in eV", "methods_and_checks": ["DFT, from structures that the learned potential PET-MAD proposed. Each semilocal functional has its own relaxations, and any other method is a single point on those of r²SCAN+rVV10. The gap counts a defect's level. The nearest checks against measurements follow. The HSE06 gap, against a film of Hf0.5Zr0.5O2: 6% too high on 1 value (mark 10%). This met our marks."], "members": [{"member": "Hf0.5Zr0.5O2", "r²SCAN+rVV10": 4.11, "r²SCAN": 4.13, "PBEsol": 3.43, "LDA": 3.45, "HSE06": 5.23}, {"member": "HfO2", "r²SCAN+rVV10": 4.13, "r²SCAN": 4.16, "PBEsol": 3.38, "LDA": 3.39, "HSE06": 5.27}, {"member": "ZrO2", "note": "Its own record lists a doubt. The cell that is listed as the polar phase is strongly distorted, and lies 28% of the way to the tetragonal phase.", "r²SCAN+rVV10": 4.24, "r²SCAN": 4.26, "PBEsol": 3.69, "LDA": 3.7, "HSE06": 5.35}], "agreement": {"margin": 0.03, "all methods": {"on_each_member's_sign": {"agree": 3, "disagree": 0}, "on_each_pair's_order": {"agree": 2, "disagree": 1}}, "r²SCAN against r²SCAN+rVV10": {"on_each_member's_sign": {"agree": 3, "disagree": 0}, "on_each_pair's_order": {"agree": 2, "disagree": 0, "too_close_to_tell": 1}, "mean_difference": 0.0233, "mean_absolute_difference_as_percent_of_the_mean_size": 0.6, "mean_absolute_difference_in_changes_between_members_as_percent_of_their_mean_size": 7.7}, "PBEsol against r²SCAN+rVV10": {"on_each_member's_sign": {"agree": 3, "disagree": 0}, "on_each_pair's_order": {"agree": 2, "disagree": 0, "too_close_to_tell": 1}, "mean_difference": -0.66, "mean_absolute_difference_as_percent_of_the_mean_size": 15.9, "mean_absolute_difference_in_changes_between_members_as_percent_of_their_mean_size": 153.8}, "LDA against r²SCAN+rVV10": {"on_each_member's_sign": {"agree": 3, "disagree": 0}, "on_each_pair's_order": {"agree": 2, "disagree": 0, "too_close_to_tell": 1}, "mean_difference": -0.647, "mean_absolute_difference_as_percent_of_the_mean_size": 15.5, "mean_absolute_difference_in_changes_between_members_as_percent_of_their_mean_size": 153.8}, "HSE06 against r²SCAN+rVV10": {"on_each_member's_sign": {"agree": 3, "disagree": 0}, "on_each_pair's_order": {"agree": 2, "disagree": 0, "too_close_to_tell": 1}, "mean_difference": 1.12, "mean_absolute_difference_as_percent_of_the_mean_size": 27.0, "mean_absolute_difference_in_changes_between_members_as_percent_of_their_mean_size": 23.1}}}]}